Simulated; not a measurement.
{"formula": "TaFeIrZn", "space_group": "F-43m", "property": "magnetic ground state among collinear orders", "method": {"name": "r²SCAN", "program": "dft", "known_error": "On metals of V to Ni other than oxides and halides in our tests, it told rightly whether a magnet has a net moment or is an antiferromagnet in 82 of 96, made strong magnets' net moments 14% too large on average, and gave moments to 13 of 22 that have no magnetic order. Its competing phases and elements may have used any of our builds. Put on one zero, their energies agreed within 0.13 meV per atom in nine of ten, but about one magnetic run in fifty ended in another state."}, "notes": ["The moments are spins alone, and a site's is that within a sphere whose radius is about 0.4 of its atom's shortest bond.", "The values with spin–orbit coupling rest on a further run, with no atom moved and the spins started along c. All the others leave it out.", "r²SCAN puts the magnetic metals Cr, Fe and Co too low in energy beside many of their compounds, so one that has been made can seem unstable, most of all where that element is among its competing phases.", "Plain r²SCAN's moments in the antiferromagnetic metals that we tested were about right where the measured ones are large, but 1 to 2 μB too high where those are about 2 μB or less. Plain r²SCAN also gives moments, small or large, to many metals that have no magnetic order."], "caution": "Some of these results are doubtful; see the notes after them.", "structure": {"cell": {"a": 6.109}, "sites": [["Ta", "4a", 0, 0, 0], ["Fe", "4c", 0.25, 0.25, 0.25], ["Ir", "4d", 0.75, 0.75, 0.75], ["Zn", "4b", 0.5, 0.5, 0.5]], "relaxed_in": "r²SCAN", "starting_structure": "a calculated one from the Open Quantum Materials Database"}, "values": {"magnetic_order": "antiferromagnetic", "kind_of_order_is_decided_in_this_method": true, "net_moment_μB_per_formula_unit": 0.0, "site_moments_μB": {"Fe": [2.37, -2.37], "Ir": [0.2, -0.2]}, "with_spin_orbit": {"sizes_of_spin_moments_μB": {"Fe": 2.37, "Ir": 0.19}}, "without_it_on_the_same_k_points": {"sizes_of_spin_moments_μB": {"Fe": 2.37, "Ir": 0.2}}}, "ground_state": {"method": "r²SCAN", "program": "dft", "energy_above_hull_meV_per_atom": 61}, "notes_on_the_results": {"notes": ["Spins are opposed in 2/3 of the Fe–Fe pairs at 4.32 Å and in none at 6.11 Å. The spins form alternating (100) layers, 3.1 Å apart.", "This is the lowest state found from six collinear starts. With the two compared states relaxed and with the full k-points, this state lies 50 meV per Fe below the state without moments.", "In its magnetic order, a distortion strains the crystal by up to 1.4%, which is averaged out in the structure that is given."]}}